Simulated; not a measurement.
{"material": "amorphous Al₉₀La₁₀ oxide", "family": "amorphous high-κ oxides", "design": {"base": "Al", "second": "La", "second_percent": 10, "third": null, "third_percent": 0, "fourth": null, "fourth_percent": 0, "nitrogen": 0}, "nominal_atomic_percent": {"Al": 36.0, "La": 4.0, "O": 60.0}, "method": "One cell of this glass, which learned potentials quenched from the melt and DFT then relaxed. One cell's values scatter about the glass's. Springs kept the hot anions from pairing. So fast a quench leaves more disorder than a real glass has, and the composition may really crystallise or unmix. VASP then calculated the cells in r²SCAN+rVV10 at one k-point, without spin. A cell counts as relaxed if no force is over 0.15 eV/Å. A learned potential proposes how the ions follow a strain or a field, and directions in which it slides are pinned. That can leave one cell's modulus a fifth too high. The moduli are Voigt's averages, an upper bound. Neighbours are counted within 1.32 times the cation's usual distance to its three nearest anions, and their means are over the cations. The mean bond length averages each kind of bond's median. The formation energy is from the elements' crystals and molecules, whose runs had their own cutoff and k-meshes, with no correction. The electrons' responses are plain r²SCAN's. The spectrum is of independent electrons on a finer mesh, with the empty bands raised by HSE06's shift. Tauc's line is fitted where α is 30,000 to 200,000 per cm, and no gap is given where it ends well below the cells' lowest transitions. The index is at 633 nm, from ε∞ in a finite field, with that spectrum's dispersion.", "check_against_measurements": {"summary": "Against measurements on dense films and bulk glasses of oxides and oxynitrides, this method's mean error, and its root-mean-square error in a change, were: density 1% low and 5% (45 cases); Young's modulus 18% low and 21% (29 cases); index 1% high and 3% (34 cases); dielectric constant κ 3% low and 37% (76 cases); Tauc gap 13% low and 23% (31 cases, and 1 with no value). Over amorphous materials of all sorts, they were 1% high and 2% for 50 bond lengths, and 1% high and 13% for 53 coordination numbers. No formation energy or thermal conductivity was compared.", "properties": {"density": {"bar": "met", "least_change_taken_as_resolved": "12%"}, "Young's modulus": {"bar": "missed, with an error in a change of 21% (23% among films), against a bar of 11% and 64% for predicting no change", "least_change_taken_as_resolved": "26%"}, "refractive index": {"bar": "missed, with an error in a change of 4.1% among films, against a bar of 3.5% and 19% for predicting no change", "least_change_taken_as_resolved": "7%"}, "dielectric constant κ": {"bar": "missed, with an error in a change of 37% (45% among films), against a bar of 15% and 90% for predicting no change", "least_change_taken_as_resolved": "57%"}, "Tauc gap": {"bar": "missed, with an error in a change of 23%, against a bar of 9% and 39% for predicting no change", "least_change_taken_as_resolved": "26%"}, "mean bond length": {"bar": "missed, with an error in a change of 2.7% among films, against a bar of 2% and 22% for predicting no change", "least_change_taken_as_resolved": "4%"}, "mean coordination number": {"bar": "missed, with an error in a change of 13% (15% among films), against a bar of 10% and 69% for predicting no change", "least_change_taken_as_resolved": "17%"}}}, "atoms_in_the_cell": {"Al": 36, "La": 4, "O": 60}, "density_g_per_cm3": 3.64, "youngs_modulus_gpa": 146.939, "mean_coordination": 4.825, "mean_bond_length_angstrom": 1.918, "formation_energy_ev_per_atom": -3.298, "static_dielectric_constant": 10.426, "refractive_index": 1.727, "tauc_gap_ev": 6.322, "bulk_modulus_gpa": 126.774, "shear_modulus_gpa": 56.22, "electronic_dielectric_constant": 2.94, "hse06_gap_between_levels_at_gamma_ev": 5.434, "failures": [], "structure_from_the_learned_potential": {"cubic_cell_side_angstrom": 10.432, "positions_angstrom": {"Al": [[1.47, 2.388, 2.081], [1.848, 4.927, 9.709], [8.927, 1.538, 2.323], [3.658, 1.107, 5.263], [2.096, 10.018, 9.068], [10.077, 1.068, 9.979], [3.727, 6.635, 7.958], [7.081, 4.885, 9.203], [9.54, 7.777, 2.925], [7.88, 4.782, 6.712], [7.67, 1.922, 7.97], [1.087, 5.826, 2.129], [9.069, 8.878, 9.441], [4.661, 3.384, 3.409], [10.369, 5.631, 5.225], [5.01, 7.706, 2.749], [0.73, 0.945, 4.59], [9.708, 0.389, 6.899], [9.944, 3.849, 8.896], [5.237, 0.322, 9.574], [0.744, 7.338, 8.158], [7.642, 4.104, 4.04], [4.558, 9.383, 7.232], [0.916, 9.64, 1.412], [1.898, 4.158, 4.076], [7.276, 7.111, 4.346], [6.64, 5.423, 1.621], [9.222, 8.147, 6.053], [9.449, 6.103, 0.168], [4.476, 3.377, 0.645], [7.041, 9.278, 1.539], [5.945, 7.832, 9.869], [3.084, 7.59, 0.558], [6.989, 7.616, 7.302], [1.429, 2.948, 6.694], [4.971, 5.38, 5.276]], "La": [[4.536, 3.053, 8.107], [1.942, 8.252, 5.029], [7.046, 0.354, 4.466], [4.009, 0.349, 2.012]], "O": [[5.383, 6.845, 4.237], [6.009, 3.996, 4.762], [9.921, 6.493, 1.801], [3.687, 7.932, 6.73], [8.886, 4.504, 5.313], [6.547, 6.499, 8.709], [3.38, 2.818, 2.038], [9.005, 2.403, 9.102], [6.218, 1.214, 8.498], [7.889, 8.287, 2.861], [0.219, 6.908, 6.494], [3.383, 8.012, 2.281], [4.393, 5.312, 6.97], [5.494, 9.478, 0.326], [7.881, 5.316, 0.335], [5.744, 4.049, 9.909], [7.494, 5.632, 3.175], [1.081, 4.32, 5.645], [4.875, 0.025, 5.925], [2.067, 6.208, 8.464], [1.592, 2.366, 3.942], [0.128, 4.773, 10.247], [1.28, 1.056, 9.379], [4.628, 1.637, 0.123], [0.598, 8.658, 2.841], [3.794, 10.304, 8.563], [4.751, 1.678, 3.962], [3.231, 3.934, 9.916], [10.178, 2.047, 1.158], [10.126, 7.38, 9.592], [1.105, 3.687, 8.239], [1.756, 0.63, 1.938], [10.186, 9.554, 5.74], [9.294, 0.023, 8.576], [5.499, 4.117, 2.008], [0.45, 1.55, 6.297], [7.664, 8.407, 0.007], [1.216, 6.078, 3.924], [7.946, 2.665, 3.228], [1.167, 4.135, 2.39], [5.941, 8.796, 8.127], [2.172, 9.074, 0.202], [8.638, 8.113, 7.73], [7.422, 8.509, 5.579], [5.782, 6.956, 1.303], [6.978, 6.174, 6.117], [9.919, 9.852, 0.414], [9.711, 0.719, 3.662], [5.686, 9.325, 2.929], [7.59, 0.466, 1.881], [3.618, 4.57, 4.264], [9.253, 7.046, 4.559], [3.071, 2.344, 6.384], [6.944, 3.592, 7.604], [8.179, 1.195, 6.457], [8.795, 5.032, 8.229], [4.172, 7.318, 9.588], [2.12, 6.141, 0.747], [1.373, 8.931, 7.911], [2.322, 0.031, 4.745]]}}, "structure_relaxed_by_dft": {"cubic_cell_side_angstrom": 10.43, "positions_angstrom": {"Al": [[1.464, 2.392, 2.073], [1.85, 4.927, 9.707], [8.917, 1.538, 2.312], [3.668, 1.104, 5.267], [2.099, 10.017, 9.056], [10.079, 1.069, 9.971], [3.729, 6.635, 7.956], [7.083, 4.881, 9.208], [9.539, 7.775, 2.933], [7.873, 4.778, 6.711], [7.666, 1.924, 7.971], [1.093, 5.84, 2.127], [9.064, 8.88, 9.44], [4.661, 3.384, 3.408], [10.362, 5.626, 5.232], [5.003, 7.697, 2.746], [0.722, 0.952, 4.576], [9.706, 0.387, 6.895], [9.946, 3.853, 8.892], [5.24, 0.317, 9.575], [0.746, 7.335, 8.158], [7.641, 4.099, 4.033], [4.566, 9.383, 7.232], [0.914, 9.635, 1.415], [1.891, 4.166, 4.068], [7.279, 7.103, 4.348], [6.642, 5.421, 1.62], [9.215, 8.138, 6.057], [9.449, 6.11, 0.172], [4.482, 3.376, 0.649], [7.034, 9.267, 1.543], [5.946, 7.824, 9.871], [3.081, 7.596, 0.55], [6.987, 7.613, 7.307], [1.43, 2.941, 6.692], [4.966, 5.376, 5.277]], "La": [[4.534, 3.047, 8.116], [1.924, 8.267, 5.056], [7.057, 0.345, 4.464], [3.998, 0.35, 2.009]], "O": [[5.383, 6.836, 4.232], [6.006, 3.997, 4.754], [9.921, 6.497, 1.803], [3.7, 7.929, 6.722], [8.879, 4.499, 5.31], [6.545, 6.494, 8.711], [3.387, 2.808, 2.042], [9.004, 2.406, 9.101], [6.219, 1.209, 8.5], [7.885, 8.283, 2.866], [0.207, 6.896, 6.505], [3.381, 8.012, 2.27], [4.385, 5.31, 6.968], [5.489, 9.469, 0.328], [7.885, 5.317, 0.34], [5.754, 4.039, 9.917], [7.493, 5.631, 3.176], [1.073, 4.31, 5.641], [4.886, 0.031, 5.929], [2.069, 6.206, 8.459], [1.571, 2.376, 3.932], [0.13, 4.783, 10.238], [1.283, 1.059, 9.364], [4.633, 1.635, 0.124], [0.605, 8.652, 2.845], [3.797, 10.304, 8.56], [4.752, 1.682, 3.968], [3.237, 3.938, 9.922], [10.181, 2.049, 1.153], [10.127, 7.384, 9.589], [1.111, 3.688, 8.234], [1.745, 0.627, 1.954], [10.182, 9.548, 5.738], [9.292, 0.025, 8.575], [5.492, 4.125, 2.008], [0.447, 1.548, 6.288], [7.662, 8.405, 0.011], [1.211, 6.073, 3.926], [7.933, 2.668, 3.207], [1.189, 4.146, 2.371], [5.941, 8.792, 8.134], [2.173, 9.083, 0.198], [8.635, 8.116, 7.734], [7.419, 8.507, 5.578], [5.786, 6.956, 1.3], [6.983, 6.177, 6.113], [9.925, 9.851, 0.41], [9.692, 0.723, 3.662], [5.675, 9.316, 2.932], [7.593, 0.457, 1.868], [3.615, 4.57, 4.268], [9.248, 7.039, 4.562], [3.073, 2.334, 6.387], [6.935, 3.585, 7.599], [8.176, 1.194, 6.456], [8.788, 5.024, 8.225], [4.172, 7.317, 9.585], [2.117, 6.15, 0.736], [1.383, 8.924, 7.899], [2.324, 0.042, 4.744]]}}, "run_times": ["melt and quench on the learned potential PET-MAD-S 1.6 (with VASP's single points, to correct its pressure), 6 runs (100 atoms): 3,091 to 5,329 s each on 4 vCPUs (AMD EPYC, Intel Xeon).", "r²SCAN+rVV10 relaxation in VASP, 6 runs (100 atoms): 282 to 1,066 s each on 16 vCPUs (AMD EPYC, Intel Xeon).", "r²SCAN response to a field in VASP, 4 runs (100 atoms): 1,455 to 1,834 s each on 16 vCPUs (AMD EPYC).", "r²SCAN+rVV10 force constants in VASP, 4 runs (100 atoms): 581 to 779 s each on 16 vCPUs (AMD EPYC).", "r²SCAN+rVV10 elastic constants in VASP, 6 runs (100 atoms): 718 to 1,383 s each on 16 vCPUs (AMD EPYC, Intel Xeon).", "HSE06 levels in VASP, 4 runs (100 atoms): 159 to 311 s each on 16 vCPUs (AMD EPYC).", "r²SCAN optical spectrum in VASP, 4 runs (100 atoms): 480 to 925 s each on 16 vCPUs (AMD EPYC, Intel Xeon)."]}